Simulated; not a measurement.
{"formula": "Rb2(NH3)2C2", "space_group": "C2/m", "property": "lattice thermal conductivity", "of": {"temperature_K": 600}, "method": {"name": "the phonons' Boltzmann equation with three-phonon, four-phonon and isotope scattering, and wave-like tunnelling between branches, on forces from r²SCAN", "program": "The DFT code, phono3py 4.13 and FourPhonon 1.3, with our own scripts for the force constants", "known_error": "In our tests near 300 K, some in PBEsol, crystals that were too anharmonic for this method or had imaginary modes came out at 0.3 to 4 times the measured value."}, "notes": ["The crystal is taken as perfectly ordered, and any mixing of its elements on one kind of site, as in a solid solution, would usually lower the conductivity, and greatly if their masses differ widely.", "An element's sites are numbered in the order in which the structure lists them.", "Wavevectors q are in the reciprocal axes of the conventional cell.", "The remaining notes are on the crystal's structure and ground state.", "The gap in r²SCAN is typically 20 to 30% too narrow, by our tests."], "caution": "Some of these results are doubtful; see the notes after them.", "values": {"conductivity_W_per_m_K": null}, "structure": {"cell": {"a": 10.759, "b": 4.92, "c": 11.516, "beta": 99.59}, "sites": [["Rb", "4i", 0.0801, 0, 0.3386], ["Rb", "4i", 0.3107, 0, 0.8998], ["C", "4i", 0.0076, 0, 0.947], ["C", "4i", 0.4507, 0, 0.4621], ["N", "4i", 0.2351, 0, 0.6258], ["N", "4i", 0.3749, 0, 0.1761], ["H", "4i", 0.2993, 0, 0.5688], ["H", "4i", 0.3919, 0, 0.2666], ["H", "8j", 0.0808, 0.3329, 0.8521], ["H", "8j", 0.1786, 0.1674, 0.6033]], "relaxed_in": "r²SCAN", "starting_structure": "a calculated one from the Materials Cloud three-dimensional crystals database, as copied in the data set Massive Atomic Diversity"}, "ground_state": {"method": "r²SCAN", "program": "dft", "energy_above_hull_meV_per_atom": 188, "magnetic_order": "none"}, "notes_on_the_results": {"notes": ["The conductivity isn't settled, since in displacements as large as thermal motion's at 600 K the cubic forces are 32.6% of the harmonic ones, and we trust force constants of the lattice at rest only up to 30%. The fitted force constants give no imaginary phonon.", "Its phonons' widths are on average 83.4% of their frequencies, counting none as over 100%, where we trust this perturbation theory only up to 8%. Without four-phonon scattering, whose calculated rates are unsure once they are so high, the mean width would be 12.4%. The solution itself came to 2.88 W/(m K), as a mean over directions. That and the figures below may be far off, and count as no values. In our tests, crystals that were too anharmonic mostly came out at 0.4 to 0.9 times their measured conductivities, but CuI at 4 times. The force constants were fitted to the forces in 70 randomly displaced supercells, with Born charges found by perturbation theory with r²SCAN.", "By direction, the solution came to 2.57 W/(m K) along a, 3.10 along b and 3.06 along c, and its principal values are 2.36, 3.10 and 3.17. The lowest lies 21° from the normal to b and c.", "The heat capacity is 2.25 MJ/(m³ K). In displacements as large as classical thermal motion's, the cubic forces are 33% of the harmonic ones. The strongest bonds set that figure, which says little of a loosely held atom. Over all the modes, most of which carry little heat, the phonons' widths are on average 83.4% of their frequencies, and would be 12.4% without four-phonon scattering. Four-phonon collisions make 90% of the scattering of those that carry the heat.", "Half of the heat is carried by phonons below 38 cm⁻¹, and nine tenths below 245, in a spectrum that reaches 3313 and whose widest gap runs from 1881 to 3163. Half is carried by free paths of over 0.13 nm, in modes that hold 1.3% of the heat capacity. Half is carried by phonons that are faster than 1.5 km/s, and half by those that live longer than 0.10 ps. These medians follow whichever modes still carry the heat, so more scattering can raise them.", "By frequency, in steps of 100 cm⁻¹ from zero, the shares of the heat are 83, 5, 6, 0, 0, 1 and 3%, with 2% above 700. By branch, counted from the lowest at each wavevector, the first 6 carry 25, 17, 14, 5, 7 and 1%, and the other 66 together 30%.", "These are the 8 modes with the largest shares of the heat on this mesh of 270 wavevectors, each with its number of equivalent wavevectors, its frequency, speed and lifetime, and their joint share: branch 1 at q = (1/5, 1/9, 0), ×4, 12 cm⁻¹, 2.3 km/s, 0.42 ps, 5.7%; branch 3 at q = (1/5, 0, 0), ×2, 19 cm⁻¹, 3.1 km/s, 0.29 ps, 3.3%; branch 2 at q = (1/5, 1/9, 0), ×4, 17 cm⁻¹, 1.9 km/s, 0.23 ps, 2.0%; branch 1 at q = (0, 0, 1/3), ×2, 16 cm⁻¹, 1.8 km/s, 0.28 ps, 1.8%; branch 1 at q = (1/5, 2/9, 0), ×4, 28 cm⁻¹, 1.7 km/s, 0.29 ps, 1.7%; branch 5 at q = (1/5, 1/9, 1/3), ×4, 51 cm⁻¹, 2.6 km/s, 0.10 ps, 1.7%; branch 2 at q = (2/5, 1/9, 0), ×4, 27 cm⁻¹, 1.9 km/s, 0.22 ps, 1.6%; branch 1 at q = (0, 1/9, 1/3), ×4, 22 cm⁻¹, 2.1 km/s, 0.12 ps, 1.6%. The modes nearest Γ also stand for the longer waves that the mesh misses, so their shares, and those of the lowest frequencies, depend on the mesh. The four-phonon rates are sampled at random, so the lifetime and share of a mode that is scattered mostly that way can be far off.", "It would be 8% higher without four-phonon scattering, the same with one isotope of each element, and the same by relaxation times, which treat every collision as resisting the flow. Tunnelling between modes gives 100% of it, or 2.9 W/(m K), which is left out of the shares of the heat above. In grains of 100 nm, whose walls scatter every phonon, it is 2.88 W/(m K), or 100% as much. That includes 2.9 W/(m K) of tunnelling, which was calculated again with the walls' scattering added to the modes' widths. Of the heat in those grains, tunnelling aside, half is carried below 38 cm⁻¹ and nine tenths below 245, and the lowest three branches carry 56%. With tunnelling, the conductivity within such a grain is 2.57 W/(m K) along a, 3.10 along b and 3.06 along c. Tunnelling isn't calculated again for the mean values without four-phonon scattering and with one isotope of each element, but is held at 2.9 W/(m K).", "By the fitted force constants, the lowest optical mode at Γ is 36 cm⁻¹, moving the atoms mostly along a, with 79% of its kinetic energy on Rb (41% on Rb1 and 38% on Rb2); and the lowest mode of the waves that double the cell, at q = (0, 0, 1/2), is 22 cm⁻¹, moving the atoms mostly along a, with 78% of its kinetic energy on Rb (71% on Rb2) and 11% on N (11% on N2). Under 40 cm⁻¹ the fit can be off by tens of cm⁻¹, and can hide a weak instability. A mode can be low because its atoms are heavy, so these shares needn't show which atom is held most loosely.", "At 600 K its phonons are strongly damped. Heat then also shifts their frequencies, which is left out, and can change the value by a third or more. The widths and the four-phonon share may be too high, and the conductivity too low, since the crystal has stiff bonds, with phonons up to 3313 cm⁻¹, and where such bonds swing, as in a molecular ion, this method can overstate four-phonon scattering. Hydrogen's zero-point motion is large, and its effect on the force constants is left out. In our test, r²SCAN gave LiH 1.5 times its measured conductivity, and NaH 3 times a pressed pellet's.", "A separate calculation of its harmonic spectrum, by frozen waves, found no imaginary mode at its own wavevectors."]}, "run_times": {"this_property": ["Drawing of randomly displaced supercells: 2 s on 4 vCPUs (Intel Xeon).", "r²SCAN single point, 60 runs: from 5 s (120 atoms, 2 k-points) to 16 s (120 atoms, 4 k-points) on 16 vCPUs, summing to 7.7 min.", "r²SCAN single point, 14 runs (2 k-points): from 11 s to 21 s (both of those: 96 atoms) on 4 vCPUs, summing to 4.2 min.", "r²SCAN DFPT permittivity and Born charges with their ground state (24 atoms, 36 k-points, further k-points of its own for the field's response): 8 s on 16 vCPUs (AMD EPYC).", "phono3py and FourPhonon, phonon Boltzmann transport with three-phonon scattering and randomly sampled four-phonon processes, after a fit of force constants to given forces (24 atoms, 270 three-phonon q-points): 7.4 min on 16 vCPUs (AMD EPYC).", "Together these used 4.4 vCPU-hours."]}}